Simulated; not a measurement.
{"formula": "BaSn2O3", "space_group": "C2/c", "property": "Seebeck coefficient against doping and temperature", "of": {"carriers": "holes"}, "method": {"name": "Boltzmann equation at a constant relaxation time, on r²SCAN's bands with spin–orbit coupling", "program": "The DFT code and BoltzTraP2 26.3.1", "known_error": "In our only tests with gaps over 1 eV in r²SCAN, on three oxides and TiCoSb, whose gaps reach 2.2 eV, it fell short of all 14 measured coefficients, typically by a third. Our checks add no k-points between the lines that a note describes, so a value can occasionally be off by several times what they show, above all where many bands cross near an edge, as in a supercell."}, "notes": ["Each mass is that of one parabolic band with as many holes and the same conductivity or Seebeck coefficient.", "The values without an axis are for grains of all orientations side by side. In so low a symmetry the axes are the conductivity's principal ones, which are found anew at each doping and temperature.", "While one sign of carrier conducts, the coefficient depends on how the relaxation time changes with energy, and not on its length. The second set of values has scattering in proportion to the density of states, which in doped crystals missed measurements by more, nearly always falling short, and sometimes had the wrong sign.", "The highest power factor is sought among the dopings of 10¹⁷ to 10²¹ per cm³ that give the coefficient the carriers' own sign, and leave the Fermi level within 0.5 eV of the gap.", "Doping only moves the Fermi level in the static crystal's bands, which is crude at 10²¹ per cm³. Phonon drag and polarons are left out, and whether the crystal can be so doped or so heated isn't calculated.", "The remaining notes are on the crystal's structure and ground state.", "The gap in r²SCAN is typically 20 to 30% too narrow, by our tests."], "values": {"net_doping_per_cm3": [1e+18, 1e+19, 1e+20, 1e+21], "seebeck_coefficient_microvolt_per_K": {"300 K": [555, 357, 165, 35], "600 K": [628, 429, 234, 70], "900 K": [666, 473, 276, 98]}, "seebeck_coefficient_with_scattering_by_density_of_states_microvolt_per_K": {"300 K": [534, 337, 146, 19], "600 K": [602, 404, 208, 41], "900 K": [636, 442, 245, 66]}, "seebeck_coefficient_by_axis_microvolt_per_K": {"best conducting": {"300 K": [551, 353, 161, 33], "600 K": [622, 424, 228, 67], "900 K": [665, 467, 271, 95]}, "second": {"300 K": [558, 360, 168, 49], "600 K": [628, null, null, 93], "900 K": [694, 509, 312, 125]}, "third": {"300 K": [null, null, null, 30], "600 K": [null, null, 233, 54], "900 K": [643, 464, 266, 73]}}, "conductivity_over_relaxation_time_1e18_per_ohm_m_s": {"300 K": [0.037, 0.37, 3.7, 33], "600 K": [0.036, 0.36, 3.5, 32], "900 K": [0.034, 0.34, 3.4, 31]}, "conductivity_over_relaxation_time_by_axis_1e18_per_ohm_m_s": {"best conducting": {"300 K": [0.087, 0.87, 8.5, 69], "600 K": [0.081, 0.81, 8.0, 67], "900 K": [0.076, 0.76, 7.5, 64]}, "second": {"300 K": [0.013, 0.13, 1.4, 17], "600 K": [0.013, 0.13, null, 17], "900 K": [0.015, 0.15, 1.5, 17]}, "third": {"300 K": [null, null, null, 12], "600 K": [0.013, 0.13, 1.3, 11], "900 K": [0.013, 0.13, 1.2, 10]}}, "undoped_seebeck_coefficient_microvolt_per_K": {"600 K": null, "900 K": null}, "undoped_seebeck_coefficient_with_scattering_by_density_of_states_microvolt_per_K": {"600 K": null, "900 K": null}, "undoped_seebeck_coefficient_by_axis_microvolt_per_K": {"best conducting": {"600 K": null, "900 K": 495}, "second": {"600 K": -898, "900 K": -626}, "third": {"600 K": null, "900 K": null}}, "undoped_conductivity_over_relaxation_time_1e18_per_ohm_m_s": {"600 K": 2.6e-05, "900 K": 0.0034}, "undoped_conductivity_over_relaxation_time_by_axis_1e18_per_ohm_m_s": {"best conducting": {"600 K": 3e-05, "900 K": 0.0039}, "second": {"600 K": 2.8e-05, "900 K": 0.0035}, "third": {"600 K": 2.1e-05, "900 K": 0.0028}}, "undoped_carriers_of_each_sign_per_cm3": {"600 K": 340000000000000.0, "900 K": 4.6e+16}, "fermi_level_below_the_valence_band_top_eV": {"300 K": [-0.11, -0.05, 0.03, 0.24], "600 K": [-0.26, -0.14, -0.01, 0.23], "900 K": [-0.43, -0.25, -0.07, 0.22]}, "conductivity_mass_in_electron_masses": {"300 K": [0.76, 0.76, 0.77, 0.86], "600 K": [0.79, 0.79, 0.79, 0.88], "900 K": [0.82, 0.82, 0.83, 0.92]}, "seebeck_mass_in_electron_masses": {"300 K": [1.6, 1.6, 1.5, 1.2], "600 K": [1.4, 1.4, 1.4, 1.2], "900 K": [1.3, 1.3, 1.3, 1.2]}, "highest_power_factor_over_relaxation_time_1e10_W_per_m_K2_s": {"300 K": 10, "600 K": 22, "900 K": 35}, "doping_at_that_power_factor_per_cm3": {"300 K": 1e+20, "600 K": 3e+20, "900 K": 4e+20}, "seebeck_coefficient_at_that_power_factor_microvolt_per_K": {"300 K": 156, "600 K": 157, "900 K": 161}, "gap_of_these_bands_eV": 1.37}, "structure": {"cell": {"a": 5.69, "b": 10.82, "c": 8.152, "beta": 90.81}, "sites": [["Ba", "4e", 0, 0.0125, 0.25], ["Sn", "8f", 0.0063, 0.3238, 0.5066], ["O", "4e", 0, 0.6285, 0.25], ["O", "8f", 0.1341, 0.1418, 0.5189]], "relaxed_in": "r²SCAN", "starting_structure": "a calculated one from the Open Quantum Materials Database"}, "ground_state": {"method": "r²SCAN", "program": "dft", "energy_above_hull_meV_per_atom": 83, "magnetic_order": "none"}, "notes_on_the_results": {"notes": ["The bands have a gap of 1.37 eV, against a gap of 1.38 eV without spin–orbit coupling.", "Within 0.3 eV of their top, the valence bands have maxima at Γ (one valley).", "The sums count the calculated bands' states within 1.2 eV of the band edges, with BoltzTraP2's limit on the Fermi function's argument (fd._FD_XMAX) set to 60. For the second set, our script finds the mean squared velocity at each energy in bins of 0.005 meV, on up to eight randomly shifted k-meshes.", "BoltzTraP2 interpolated the bands from 1,565 k-points that symmetry leaves distinct, and misses further points near the edges by about 1 meV. The crystal's lattice planes lie up to 8.2 Å apart, so each k-point near a band edge was put on a line of 12 across the zone, at right angles to those planes. As a check, the sums were repeated with lines of half as many, and with a Fourier series that is smoother from one line to the next, each time with other random shifts. That changes the given tables of Seebeck coefficients and conductivities by 5% or less, with a coefficient's size taken as at least 86 μV/K and at most 500. Any that it changes by over 5%, or doesn't give, is null, as is an axis's coefficient wherever its conductivity is. So is any mass or power factor that rests on one, or itself changes by over 10%, or whose best doping isn't settled.", "The undoped values hang on the gap, and the coefficient above all on the assumption that electrons and holes have the same relaxation time. At 600 and 900 K they hold only for a perfect crystal, since a real one's defects can outnumber so few carriers. At 300 K so few carriers cross the gap that they aren't given."]}, "run_times": {"this_property": ["r²SCAN+SOC single point with band energies, 8 runs (12 atoms, 45 k-points): from 18 s (bands at 55 k-points) to 3.8 min (bands at 205 k-points) on 16 vCPUs, summing to 12 min.", "BoltzTraP2, band interpolation and Boltzmann transport, 3 runs (12 atoms, 5 bands): from 14 s (1,217 irreducible k-points) to 19 s (1,565 irreducible k-points) on 4 vCPUs (AMD EPYC), summing to 49 s.", "BoltzTraP2, band interpolation and search for valleys (12 atoms, 5 bands, 545 irreducible k-points): 3 s on 4 vCPUs (AMD EPYC).", "Together these used 3.3 vCPU-hours."]}}